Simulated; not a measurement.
{"property": "adsorption energy", "adsorbate": "AlEt3", "adsorbate_name": "triethylaluminium", "adsorbate_formula": "C6H15Al", "surface": "dried amorphous SiO₂, with strained, exposed Si and 1.4 free OH per nm²", "series": ["Adsorption of compounds of Al on dried amorphous SiO₂, with strained, exposed Si and 1.4 free OH per nm², changing the ligands", "Adsorption of AlEt3 on amorphous SiO₂, changing how the surface is ended"], "definition": "The energy of the slab with one adsorbate, less those of the relaxed clean slab and the free adsorbate, so that a negative one means binding. It has no zero-point, thermal or spin–orbit term.", "method": "Plane-wave PAW DFT, with a dipole correction and Gaussian smearing of 0.01 eV, extrapolated to none. r²SCAN+rVV10 relaxed the slabs at a cutoff of 570 eV with the Γ point. rev-vdW-DF2, RPBE-D3, HSE06-D3 and ωB97M-V are self-consistent single points on those structures, at 510 eV (570 for ωB97M-V). D3 is the dftd3 library's, with zero damping for RPBE and Becke–Johnson damping for HSE06. The free adsorbate is in a box, at Γ, relaxed from a conformer that the learned potential OrbMol chose. The DFT code's cutoffs are the middle of a smooth edge, and its single points have its search for lower electronic states. The slab's runs have no spin, and that with the adsorbate was tested for a magnetic state.", "slab": "The slab was cut from a glass that the learned potential PET-MAD-S 1.6 quenched from the melt, and that r²SCAN+rVV10 relaxed to zero stress. Its lower part is held, and the cut bonds there are capped with H or OH. That potential chose which silanols to condense, and annealed the top, and r²SCAN+rVV10 then chose among several forms. Its cell has 58 O, 29 Si and 8 H, and one adsorbate on one side, which is 0.69 per nm².", "search": "The learned potential PET-MAD with D3 and another learned potential proposed poses from 240 starts and 48 further moves. DFT took a few steps in 13 trials, and went on to relax 7. The search was for the whole molecule, and didn't look for its reactions, whose products may lie much lower. Starts were put in contact, so a barrier may lie between the gas and a structure here.", "known_errors": "Against 14 measured energies of small molecules on hydroxylated silica, r²SCAN+rVV10 failed our check. It missed them by 0.51 eV on average (95% of their mean), mostly binding too strongly, and changes between like cases by 0.30 eV (326%). The other methods' errors in the energies were 83% in rev-vdW-DF2, 78% in RPBE-D3, 101% in HSE06-D3 and 93% in ωB97M-V. All but one of those cases set a powder against the best site of a small patch of glass, which has deep hollows and strained Si. They leave out additions across a Si–O bond, by a rule made after the first results. On quartz, the one crystal, r²SCAN+rVV10's error was 5%. None of those adsorbates had Al. In 76 adsorptions of molecules on silicon and, less often, its oxide and nitride, mostly weak ones, the mean differences from our values corrected to CCSD(T) were 8% (0.05 eV) for r²SCAN+rVV10, 10% for rev-vdW-DF2, 12% for ωB97M-V, 15% for RPBE-D3 and 17% for HSE06-D3. In 70 random cases, two searches that were at least as thorough as this one differed by over 0.05 eV in five (by up to 1.2 eV, or about 50%), and in a sixth only one of them found a minimum with the molecule whole. So a lower structure is missed in a few per cent or more. In 25 cases, 1.3 to 2 times the area moved the energy by 0.02 eV on average (1%), and 0.19 at most. In 27 cases on nine crystalline faces, a slab half as thick again moved it by 0.01 eV on average (1%) and 0.08 at most, but on rutile TiO₂(110) the thickness moved it by up to 0.3 eV (12%). ", "notes": ["This is one patch of 1.5 nm² of one glass, whose sites differ from each other and from other patches'. It has strained small rings, and hollows about 5 Å deep. Its two silanols are a vicinal pair, with no hydrogen bond. One top Si is strongly flattened, and may be unusually reactive.", "The energies count from a single molecule, but its vapour can be largely dimers or larger clusters, from which it would bind less strongly.", "The energies here count from a higher, metastable form."], "adsorption_energy_eV": {"r²SCAN+rVV10": -1.21, "rev-vdW-DF2": -1.04, "RPBE-D3": -1.02, "HSE06-D3": -1.27, "ωB97M-V": -1.23}, "agreement": "The 5 functionals agree on the sign. They span 0.25 eV, or 21% of r²SCAN+rVV10's value.", "lower_product_from_another_start": {"about": "So in r²SCAN+rVV10 the whole adsorbate is at best metastable. The barrier to this wasn't calculated and may be high, and other products may lie lower.", "binding": "It is split into C4H10Al (bonded to the surface's O) and C2H5 (bonded to the surface's Si). Within the adsorbate 1 Al–C bond opened. Within the slab 1 Si–O bond opened.", "energy_from_the_same_zero_eV": {"r²SCAN+rVV10": -4.01, "rev-vdW-DF2": -3.66, "RPBE-D3": -3.7, "HSE06-D3": -4.15, "ωB97M-V": -4.0}}, "log10_of_the_desorption_rate_per_s": {"about": "Only an estimate, which takes the binding energy for the barrier. Its prefactor of 1e16 per second is assumed, and could be off by two or three powers of ten. Each 0.1 eV of error in the energy is about another, and r²SCAN+rVV10 mostly binds too strongly, so the true rate is probably higher, and may lie outside the range. A reaction may come first.", "150 °C": {"r²SCAN+rVV10": 2, "range_over_the_functionals": [1, 4]}, "300 °C": {"r²SCAN+rVV10": 5, "range_over_the_functionals": [5, 7]}}, "in_r²SCAN+rVV10": {"geometry": {"about": "A bond here is a distance within 0.4 Å of the sum of two covalent radii, or 0.3 Å with H.", "binding": "Its Al is bonded to 1 O of the surface.", "bonds_to_the_surface": {"adsorbate Al (which had bonds to 3 C) to surface O (which had bonds to 1 H and 1 Si)": {"ang": [2.05], "bond_index_ICOBI": [0.33]}}, "height_of_its_lowest_C_over_the_outermost_O_ang": -0.22, "its_most_changed_bonds_free_and_adsorbed_ang": {"Al–C": [[1.963, 1.985], [1.963, 1.983], [1.963, 1.976]]}, "angles_free_and_adsorbed_deg": {"at its bonded Al": [[119.9, 120.0, 120.1], [113.8, 118.0, 118.3]]}, "largest_move_in_the_slab_but_for_H_ang": {"O": 0.26}, "shortest_distance_to_its_periodic_images_ang": 6.32}, "parts_of_the_energy_eV": {"straining_the_slab": 0.1, "straining_the_adsorbate": 0.25, "between_its_periodic_images_without_the_slab": 0.0, "joining_the_two_in_those_shapes": -1.56}, "rVV10's_term_within_the_whole_eV": -0.45, "bader_charges_e": {"net_on_the_adsorbate's_atoms": 0.04, "at_its_closest_bonds_before_and_after": {"adsorbate Al (which had bonds to 3 C)": [2.32, 2.39], "surface O (which had bonds to 1 H and 1 Si)": [-1.43, -1.49]}}, "dipole_of_the_free_adsorbate_debye": 0.01, "shift_of_the_vacuum_level_on_adsorption_eV": 0.27, "structure": {"about": "In Å, from the slab's nearest atom, with z along the outward normal.", "cell_ang": [[12.048, 0.0, 0.0], [-0.184, 12.041, 0.0], [0.0, 0.0, 31.0]], "adsorbate": ["Al -4.66 -2.06 1.09", "C -2.30 -0.57 -0.04", "C -3.45 -0.49 0.97", "H -1.78 0.40 -0.14", "H -1.57 -1.33 0.27", "H -2.62 -0.85 -1.04", "H -4.04 0.41 0.79", "H -3.04 -0.33 1.97", "C -5.39 -4.62 -0.19", "C -4.19 -3.69 0.06", "H -6.11 -4.18 -0.89", "H -5.11 -5.59 -0.62", "H -5.94 -4.83 0.74", "H -3.44 -4.23 0.64", "H -3.70 -3.46 -0.90", "C -4.63 -3.29 3.75", "C -5.52 -2.44 2.83", "H -4.40 -4.26 3.31", "H -3.67 -2.80 3.95", "H -5.09 -3.48 4.73", "H -5.78 -1.50 3.34", "H -6.48 -2.96 2.69"], "nearest_atoms_of_the_slab": ["H 0.00 0.00 0.00", "O -6.39 -1.51 0.14", "H -6.98 -2.25 0.33", "O -4.55 0.65 -2.04", "O -6.37 1.06 -0.33", "O -4.68 -2.04 -3.02", "O 0.95 0.11 -0.08", "O -8.32 -5.07 -2.35", "Si -5.27 1.91 -1.28", "O -3.46 -7.09 -2.44", "O -4.00 2.88 -0.83", "O -4.38 -4.75 -3.47", "O -5.97 -6.81 -3.20", "O -6.71 -3.51 -3.81", "Si -4.44 -6.38 -3.53", "O 1.32 -2.50 -0.41", "O -2.39 0.44 -4.02", "Si -5.26 -0.51 -2.96", "Si -5.10 -3.36 -3.93", "O -2.16 2.71 -2.68", "Si -8.07 -4.37 -3.77", "Si -7.12 -0.33 -0.78", "Si 1.79 -0.98 -0.92", "O -0.23 -5.10 -0.71", "O -0.03 1.18 -3.17", "O -8.08 -7.37 -1.54", "Si -7.01 -7.95 -2.67", "Si -9.19 -6.14 -1.45"]}}, "orbital_levels_from_the_vacuum_eV": {"about": "A thin slab's edges differ from a thick crystal's, and may be those of either face. An empty level within 1.2 eV of the vacuum is left out.", "r²SCAN+rVV10": {"clean_slab_over_the_whole_zone": {"highest_filled": -8.0, "lowest_empty": -2.19}, "free_adsorbate": {"highest_filled": -5.91}, "with_the_adsorbate_on_the_mesh": {"highest_filled": -5.69, "lowest_empty": -2.45, "shares_of_those_on_the_adsorbate": [0.98, 0.06]}}, "HSE06": {"clean_slab_over_the_whole_zone": {"highest_filled": -8.93, "lowest_empty": -2.01}, "free_adsorbate": {"highest_filled": -6.54}, "with_the_adsorbate_on_the_mesh": {"highest_filled": -6.29, "lowest_empty": -2.23, "shares_of_those_on_the_adsorbate": [0.98, 0.07]}}}, "runs_below": "They are those on the slab with its adsorbate, and any that ran out of memory. The references' had like inputs, and are left out with their warnings. The first steps were stopped after six on purpose, which the DFT code can call a failure.", "run_times": ["relaxations with a learned potential, and not DFT (117 atoms): 60 s on one shared H100.", "search for poses with the learned potential PET-MAD-S 1.6.0 and D3 (117 atoms): 1,085 s on 16 vCPUs (Intel Xeon).", "r²SCAN+rVV10 first steps from several poses in the DFT code, 4 runs (117 atoms): 119 to 285 s each on 8 vCPUs (AMD EPYC).", "r²SCAN+rVV10 relaxation, 7 runs (117 atoms): 48 to 809 s each on 8 vCPUs (AMD EPYC, Intel Xeon).", "r²SCAN+rVV10 single point, 3 runs (117 atoms): 147 to 274 s each on 8 vCPUs (AMD EPYC, Intel Xeon).", "rev-vdW-DF2 and RPBE single points, 2 runs (117 atoms): 31 to 36 s each on 8 vCPUs (AMD EPYC).", "HSE06 single point, 2 runs (117 atoms): 344 to 802 s each on 8 vCPUs (Intel Xeon).", "run in the DFT code that needed more memory, 2 runs: 393 to 400 s each on 8 vCPUs (Intel Xeon).", "ωB97M-V single point, 2 runs (117 atoms): 355 to 1,193 s each on 16 vCPUs (AMD EPYC, Intel Xeon)."]}